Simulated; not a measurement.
{"formula": "Cs2LiCeBr6", "space_group": "Fm-3m", "property": "electric field gradients and quadrupole couplings", "method": {"name": "r²SCAN+U (U = 1 eV on Ce)", "program": "dft", "known_error": "In our tests on 74 crystals, none a known magnet or with a U, 83 quadrupole couplings lay typically 10% from the measured ones, but small ones can be far off, and in four salts with nearly degenerate d orbitals Fe's Mössbauer splittings were mostly 1.6 to 3 times too large."}, "notes": ["The gradients are for atoms at rest. Vzz is the tensor's principal value of largest size. A coupling is the size of eQVzz/h, for the isotope's tabulated quadrupole moment Q (Stone, IAEA, INDC(NDS)-0833, 2021).", "Spin–orbit coupling is left out, which can move the gradients at and beside Ce. In our tests it moved some heavy elements' by next to nothing, and Bi's in Bi₂Se₃ by over half.", "The gradients are those of the magnetic state, whose order, uneven filling of the orbitals or slight distortion can give a site a gradient or an asymmetry that the structure's symmetry forbids. Where it makes a site's atoms differ, the largest is given. An NQR line leaves out the hyperfine field of that order, which would split it.", "The remaining notes are on the crystal's structure and ground state.", "In our tests on UO₂, CeO₂ and CeF₃, the gap in r²SCAN+U was about 1 to 3 eV too narrow (against the measured gaps in Chen and Kaltsoyannis, J. Phys. Chem. C 126, 11426, 2022; Lukens et al., Chemical Science, 2023; and Itoh et al., Journal of Luminescence, 2009).", "r²SCAN+U can choose the wrong magnetic order, or give one to a crystal that really has none."], "caution": "The crystal's structure or ground state is in some doubt; see the notes after the results.", "values": {"sites": {"Cs": {"Vzz_1e21_V_per_m2": 0.0}, "Li": {"Vzz_1e21_V_per_m2": 0.0}, "Ce": {"Vzz_1e21_V_per_m2": 0.0}, "Br": {"Vzz_1e21_V_per_m2": 7.3, "asymmetry": 0.0, "Vzz_axis": "along ⟨100⟩ (along its bonds to Ce and Li)", "isotope": "79Br", "quadrupole_coupling_size_MHz": 54.5, "highest_NQR_line_MHz": 27.2}}}, "structure": {"cell": {"a": 11.276}, "sites": [["Cs", "8c", 0.25, 0.25, 0.25], ["Li", "4a", 0, 0, 0], ["Ce", "4b", 0.5, 0.5, 0.5], ["Br", "24e", 0.2433, 0, 0]], "relaxed_in": "r²SCAN+U (U = 1 eV on Ce)", "starting_structure": "a calculated one from the Materials Project"}, "ground_state": {"method": "r²SCAN+U", "program": "dft", "energy_above_hull_meV_per_atom": 1, "magnetic_order": "ferromagnetic", "kind_of_order_is_decided_in_this_method": false}, "notes_on_the_results": {"notes": ["Among the atoms of Br, Vzz lies along 3 different directions.", "By Löwdin's projections, Br's p orbital along the axis of Vzz holds 1.78 electrons, and the two across it 1.85 each on average. These counts move charge from anions to cations, so they compare only between sites with like neighbours, and to about 0.03 electron. In our tests an imbalance of under 0.2 electron followed the gradient poorly.", "The remaining notes are on the crystal's structure and ground state.", "The magnetic order is undecided, since the lowest states are too close to rank with confidence. The spins lie 8.0 Å or more apart and hardly couple, so they would be paramagnetic at all but the lowest temperatures.", "The electrons with a U may settle in several states, and this is the lowest that a search found in this cell."]}, "run_times": {"this_property": ["r²SCAN+U single point with electric field gradients (10 atoms, 128 k-points, spin-polarised): 44 s on 4 vCPUs (Intel Xeon).", "r²SCAN+U single point (10 atoms, 128 k-points, spin-polarised): 36 s on 4 vCPUs (Intel Xeon).", "Together these used 5.3 vCPU-minutes."]}}